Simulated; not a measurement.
{"formula": "RbLiCrO4", "space_group": "P31c", "property": "band gap", "method": {"name": "HSE06, without phonons or spin–orbit coupling, but for the values that name the coupling", "program": "dft", "known_error": "We have no test on chromates, and in our tests on 35 oxides of other early transition metals with wide gaps, HSE06 lay 1.0 eV above the measured edge of absorption on average."}, "notes": ["The chromate ion also absorbs light below this gap, by an excitation within the ion, so the gap is no edge of absorption."], "structure": {"cell": {"a": 5.365, "c": 9.187}, "sites": [["Rb", "2a", 0, 0, 0], ["Li", "2b", "1/3", "2/3", 0.1849], ["Cr", "2b", "1/3", "2/3", 0.7966], ["O", "2b", "1/3", "2/3", 0.9753], ["O", "6c", 0.0371, 0.3841, 0.7397]], "relaxed_in": "r²SCAN", "starting_structure": "a calculated one from the Materials Project"}, "values": {"band_gap_eV": 4.43, "gap_type": "indirect", "valence_top_at": "Γ", "conduction_bottom_at": "M", "least_direct_gap_eV": 4.5, "least_direct_gap_at": "Γ", "band_gap_with_spin_orbit_eV": 4.42}, "ground_state": {"method": "r²SCAN", "program": "dft", "energy_above_hull_meV_per_atom": 0, "band_gap_eV": 3.27, "magnetic_order": "none"}, "notes_on_the_results": {"notes": ["The gap with spin–orbit coupling is HSE06's, less the 0.01 eV that the coupling takes from the gap in r²SCAN on this structure."]}, "run_times": {"this_property": ["HSE06 single point (14 atoms, 32 k-points): 13 s on 16 vCPUs (AMD EPYC).", "r²SCAN+SOC single point with band energies (14 atoms, 48 k-points, with a search for the band edges over many further k-points): 25 s on 16 vCPUs (AMD EPYC).", "Together these used 10 vCPU-minutes.", "Of these, the runs added for a study of the band edges with spin–orbit coupling (methods run: r²SCAN+SOC) used 6.7 vCPU-minutes.", "A calculation may also rest on runs that weren't added for it."]}}